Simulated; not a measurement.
{"formula": "C24H44Cu2O10", "space_group": "P-1", "property": "electric field gradients and quadrupole couplings", "method": {"name": "r²SCAN+rVV10", "program": "dft", "known_error": "In our tests on 74 crystals, none a known magnet or with a U, 83 quadrupole couplings lay typically 10% from the measured ones, but small ones can be far off, and in four salts with nearly degenerate d orbitals Fe's Mössbauer splittings were mostly 1.6 to 3 times too large."}, "notes": ["The gradients are for atoms at rest. Vzz is the tensor's principal value of largest size. A coupling is the size of eQVzz/h, for the isotope's tabulated quadrupole moment Q (Stone, IAEA, INDC(NDS)-0833, 2021). A site's number counts its element's sites in the structure's order.", "The gradients are those of the magnetic state, whose order, uneven filling of the orbitals or slight distortion can give a site a gradient or an asymmetry that the structure's symmetry forbids. Where it makes a site's atoms differ, the largest is given. An NQR line leaves out the hyperfine field of that order, which would split it.", "Our tests had no ²H. Where water or a CH₃, NH₃ or NH₄ group turns, a measured coupling is an average, and can be far smaller.", "The remaining notes are on the crystal's structure and ground state.", "r²SCAN binds monovalent Cu in oxides too weakly against divalent Cu and the metal, by about 0.1 eV for each Cu atom in our test against measurement. So it makes Cu₂O unstable against CuO and Cu, though the real one is stable.", "Without a U, the gap in r²SCAN+rVV10 of a compound with moments on an open d shell can be several times too narrow.", "r²SCAN+rVV10 can choose the wrong magnetic order, or give one to a crystal that really has none."], "caution": "Some of these results are doubtful; see the notes after them.", "structure": {"cell": {"a": 8.854, "b": 9.036, "c": 10.226, "alpha": 87.71, "beta": 68.45, "gamma": 72.55}, "sites": [["Cu", "2i", 0.1215, 0.034, 0.0086], ["H", "2i", 0.0036, 0.4467, 0.5888], ["H", "2i", -0.0293, 0.4938, 0.1299], ["H", "2i", 0.0021, 0.2512, 0.6017], ["H", "2i", 0.0898, 0.9085, 0.5345], ["H", "2i", 0.146, 0.3127, 0.6536], ["H", "2i", 0.1195, 0.3678, 0.1932], ["H", "2i", 0.146, 0.6397, 0.6183], ["H", "2i", 0.1901, 0.4356, 0.0244], ["H", "2i", 0.3119, 0.6608, 0.2525], ["H", "2i", 0.235, 1.0153, 0.5124], ["H", "2i", 0.3139, 0.4642, 0.2643], ["H", "2i", 0.2943, 0.8486, 0.3976], ["H", "2i", 0.2752, 0.0607, 0.2283], ["H", "2i", 0.3237, 0.5571, 0.6669], ["H", "2i", 0.3546, 0.578, 0.4869], ["H", "2i", 0.3939, 0.5357, 0.0975], ["H", "2i", 0.4264, 0.126, 0.8113], ["H", "2i", 0.4427, 0.1481, 0.1572], ["H", "2i", 0.4444, 0.2638, 0.5436], ["H", "2i", 0.4609, 0.2915, 0.3672], ["H", "2i", 0.4968, 0.8985, 0.5766], ["H", "2i", 0.4674, 0.8124, 0.0913], ["C", "2i", 0.0176, 0.3471, 0.6521], ["C", "2i", 0.0821, 0.7505, 0.1156], ["C", "2i", 0.1174, 0.6072, 0.1979], ["C", "2i", 0.0977, 0.4687, 0.1324], ["C", "2i", 0.1878, 0.8681, 0.7555], ["C", "2i", 0.2239, 0.8987, 0.5065], ["C", "2i", 0.2952, 0.5653, 0.2031], ["C", "2i", 0.2787, 0.6323, 0.5938], ["C", "2i", 0.2965, 0.7943, 0.6049], ["C", "2i", 0.3895, 0.0599, 0.1377], ["C", "2i", 0.4776, 0.0985, 0.8946], ["C", "2i", 0.4831, 0.7841, 0.5657], ["O", "2i", 0.0345, 0.8679, 0.8034], ["O", "2i", 0.0452, 0.2235, 0.92], ["O", "2i", 0.1774, 0.8361, 0.094], ["O", "2i", 0.2568, 0.926, 0.8198], ["O", "2i", 0.3359, 0.0997, 0.0213]], "relaxed_in": "r²SCAN+rVV10", "starting_structure": "a measured one from the Crystallography Open Database"}, "values": {"sites": {"Cu": {"Vzz_1e21_V_per_m2": -13.2, "asymmetry": 0.01, "Vzz_axis": "at 87° to its shortest bond (to O)", "isotope": "63Cu", "quadrupole_coupling_size_MHz": 70.5, "highest_NQR_line_MHz": 35.2}, "H1": {"Vzz_1e21_V_per_m2": 2.84, "asymmetry": 0.03, "isotope": "2H", "quadrupole_coupling_size_MHz": 0.196, "highest_NQR_line_MHz": 0.148}, "H2": {"Vzz_1e21_V_per_m2": 2.86, "asymmetry": 0.02, "isotope": "2H", "quadrupole_coupling_size_MHz": 0.198, "highest_NQR_line_MHz": 0.149}, "H3": {"Vzz_1e21_V_per_m2": 2.8, "asymmetry": 0.03, "isotope": "2H", "quadrupole_coupling_size_MHz": 0.193, "highest_NQR_line_MHz": 0.146}, "H4": {"Vzz_1e21_V_per_m2": 2.82, "asymmetry": 0.02, "isotope": "2H", "quadrupole_coupling_size_MHz": 0.195, "highest_NQR_line_MHz": 0.147}, "H5": {"Vzz_1e21_V_per_m2": 2.82, "asymmetry": 0.02, "isotope": "2H", "quadrupole_coupling_size_MHz": 0.195, "highest_NQR_line_MHz": 0.147}, "H6": {"Vzz_1e21_V_per_m2": 2.82, "asymmetry": 0.02, "isotope": "2H", "quadrupole_coupling_size_MHz": 0.195, "highest_NQR_line_MHz": 0.147}, "H7": {"Vzz_1e21_V_per_m2": 2.83, "asymmetry": 0.03, "isotope": "2H", "quadrupole_coupling_size_MHz": 0.196, "highest_NQR_line_MHz": 0.148}, "H8": {"Vzz_1e21_V_per_m2": 2.82, "asymmetry": 0.02, "isotope": "2H", "quadrupole_coupling_size_MHz": 0.195, "highest_NQR_line_MHz": 0.147}, "H9": {"Vzz_1e21_V_per_m2": 2.86, "asymmetry": 0.03, "isotope": "2H", "quadrupole_coupling_size_MHz": 0.198, "highest_NQR_line_MHz": 0.15}, "H10": {"Vzz_1e21_V_per_m2": 2.78, "asymmetry": 0.03, "isotope": "2H", "quadrupole_coupling_size_MHz": 0.192, "highest_NQR_line_MHz": 0.146}, "H11": {"Vzz_1e21_V_per_m2": 2.82, "asymmetry": 0.03, "isotope": "2H", "quadrupole_coupling_size_MHz": 0.195, "highest_NQR_line_MHz": 0.148}, "H12": {"Vzz_1e21_V_per_m2": 2.81, "asymmetry": 0.03, "isotope": "2H", "quadrupole_coupling_size_MHz": 0.194, "highest_NQR_line_MHz": 0.147}, "H13": {"Vzz_1e21_V_per_m2": 2.7, "asymmetry": 0.07, "isotope": "2H", "quadrupole_coupling_size_MHz": 0.187, "highest_NQR_line_MHz": 0.143}, "H14": {"Vzz_1e21_V_per_m2": 2.79, "asymmetry": 0.03, "isotope": "2H", "quadrupole_coupling_size_MHz": 0.193, "highest_NQR_line_MHz": 0.146}, "H15": {"Vzz_1e21_V_per_m2": 2.81, "asymmetry": 0.03, "isotope": "2H", "quadrupole_coupling_size_MHz": 0.194, "highest_NQR_line_MHz": 0.147}, "H16": {"Vzz_1e21_V_per_m2": 2.85, "asymmetry": 0.03, "isotope": "2H", "quadrupole_coupling_size_MHz": 0.197, "highest_NQR_line_MHz": 0.149}, "H17": {"Vzz_1e21_V_per_m2": 2.71, "asymmetry": 0.08, "isotope": "2H", "quadrupole_coupling_size_MHz": 0.187, "highest_NQR_line_MHz": 0.144}, "H18": {"Vzz_1e21_V_per_m2": 2.61, "asymmetry": 0.07, "isotope": "2H", "quadrupole_coupling_size_MHz": 0.18, "highest_NQR_line_MHz": 0.138}, "H19": {"Vzz_1e21_V_per_m2": 2.8, "asymmetry": 0.03, "isotope": "2H", "quadrupole_coupling_size_MHz": 0.194, "highest_NQR_line_MHz": 0.147}, "H20": {"Vzz_1e21_V_per_m2": 2.84, "asymmetry": 0.03, "isotope": "2H", "quadrupole_coupling_size_MHz": 0.196, "highest_NQR_line_MHz": 0.149}, "H21": {"Vzz_1e21_V_per_m2": 2.83, "asymmetry": 0.03, "isotope": "2H", "quadrupole_coupling_size_MHz": 0.196, "highest_NQR_line_MHz": 0.148}, "H22": {"Vzz_1e21_V_per_m2": 2.59, "asymmetry": 0.08, "isotope": "2H", "quadrupole_coupling_size_MHz": 0.179, "highest_NQR_line_MHz": 0.138}, "C1": {"Vzz_1e21_V_per_m2": 0.77, "asymmetry": 0.24}, "C2": {"Vzz_1e21_V_per_m2": 3.96, "asymmetry": 0.56}, "C3": {"Vzz_1e21_V_per_m2": 0.64, "asymmetry": 0.95}, "C4": {"Vzz_1e21_V_per_m2": 0.84, "asymmetry": 0.45}, "C5": {"Vzz_1e21_V_per_m2": 3.91, "asymmetry": 0.55}, "C6": {"Vzz_1e21_V_per_m2": 0.76, "asymmetry": 0.36}, "C7": {"Vzz_1e21_V_per_m2": 0.54, "asymmetry": 0.22}, "C8": {"Vzz_1e21_V_per_m2": 0.76, "asymmetry": 0.62}, "C9": {"Vzz_1e21_V_per_m2": 0.54, "asymmetry": 0.73}, "C10": {"Vzz_1e21_V_per_m2": 4.1, "asymmetry": 0.19}, "C11": {"Vzz_1e21_V_per_m2": 4.14, "asymmetry": 0.21}, "C12": {"Vzz_1e21_V_per_m2": 0.57, "asymmetry": 0.29}, "O1": {"Vzz_1e21_V_per_m2": 10.3, "asymmetry": 0.82, "isotope": "17O", "quadrupole_coupling_size_MHz": 6.37, "highest_NQR_line_MHz": 1.74}, "O2": {"Vzz_1e21_V_per_m2": 10.3, "asymmetry": 0.85, "isotope": "17O", "quadrupole_coupling_size_MHz": 6.38, "highest_NQR_line_MHz": 1.73}, "O3": {"Vzz_1e21_V_per_m2": 10.1, "asymmetry": 0.91, "isotope": "17O", "quadrupole_coupling_size_MHz": 6.24, "highest_NQR_line_MHz": 1.68}, "O4": {"Vzz_1e21_V_per_m2": 10.1, "asymmetry": 0.96, "isotope": "17O", "quadrupole_coupling_size_MHz": 6.23, "highest_NQR_line_MHz": 1.66}, "O5": {"Vzz_1e21_V_per_m2": -19.3, "asymmetry": 0.77, "isotope": "17O", "quadrupole_coupling_size_MHz": 11.9, "highest_NQR_line_MHz": 3.28}}}, "ground_state": {"method": "r²SCAN+rVV10", "program": "dft", "energy_above_hull_meV_per_atom": 121, "magnetic_order": "antiferromagnetic"}, "notes_on_the_results": {"notes": ["By Löwdin's projections, Cu's d orbitals hold 9.30 electrons, and dxy + dx²−y² − (dxz + dyz)/2 − dz² is −0.58, with z along the axis of Vzz. These counts move charge from anions to cations, so they compare only between sites with like neighbours, and to about 0.03 electron. A positive imbalance makes Vzz more positive, but uneven p orbitals, which aren't counted, often outweigh it.", "Where the asymmetry is near 1, Vzz's sign and axis say little.", "The remaining notes are on the crystal's structure and ground state.", "The crystal's relaxation moved far from the starting structure.", "Its volume ends 10% smaller and its cell's b ends 6% shorter than in the measured structure from which it began. The calculation leaves out thermal and zero-point expansion."]}, "run_times": {"this_property": ["r²SCAN+rVV10 single point with electric field gradients (80 atoms, 72 k-points, spin-polarised): 3.4 min on 16 vCPUs (AMD EPYC).", "r²SCAN+rVV10 single point (80 atoms, 72 k-points, spin-polarised): 4.4 min on 16 vCPUs (AMD EPYC).", "Together these used 2.1 vCPU-hours."]}}